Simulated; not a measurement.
{"formula": "Cs2NbO4H", "space_group": "Cmc2_1", "property": "refractive index and optical absorption", "method": {"name": "r²SCAN by independent particles, moved to HSE06's gap, without excitons, local fields, phonons or spin–orbit coupling", "program": "dft", "known_error": "In our tests on 54 crystals with direct gaps over 1.2 eV, it missed the refractive index measured below the gap by 3% on average, while Abbe numbers were about a quarter too high, and absorption near the edge was often only half the measured."}, "notes": ["The onsets share the error of HSE06's gap. In our tests on 35 oxides of early transition metals to which it gave over 4 eV, HSE06's gap was always wider than the measured one, mostly an edge of absorption, by 1.0 eV on average.", "The remaining notes are on the crystal's structure and ground state.", "In a wide-gap oxide of Ti, V, Nb, Ta, Mo or W, the gap in r²SCAN is typically 0 to 15% below the measured edge of absorption, by our tests."], "caution": "The crystal's structure or ground state is in some doubt; see the notes after the results.", "values": {"refractive_index_at_long_wavelengths": 1.64, "electronic_permittivity": 2.7, "refractive_index_at_589_nm": 1.66, "refractive_index_at_589_nm_by_polarisation": {"along a": 1.67, "along b": 1.67, "along c": 1.65}, "birefringence_at_long_wavelengths": 0.022, "birefringence_at_589_nm": 0.023, "abbe_number": 41, "onset_of_direct_absorption_at_1_per_μm_eV": 6.04, "onset_above_band_gap_eV": 0.69, "onset_of_direct_absorption_at_10_per_μm_eV": 6.42, "direct_absorption_at_589_nm_per_μm": 0, "efficiency_of_an_ideal_solar_cell_0.5_μm_thick_by_direct_absorption_percent": 0.0}, "structure": {"cell": {"a": 5.464, "b": 12.41, "c": 11.427}, "sites": [["Cs", "4a", 0, -0.0315, 0], ["Cs", "4a", 0, 0.3491, 0.279], ["Nb", "4a", 0, 0.3572, 0.6716], ["O", "4a", 0, 0.2107, 0.669], ["O", "4a", 0, 0.4111, 0.5237], ["O", "8b", 0.2188, 0.0916, 0.2492], ["H", "4a", 0, 0.0915, 0.2463]], "relaxed_in": "r²SCAN", "starting_structure": "a calculated one from the Open Quantum Materials Database"}, "ground_state": {"method": "r²SCAN", "program": "dft", "energy_above_hull_meV_per_atom": 50, "magnetic_order": "none"}, "notes_on_the_results": {"notes": ["Every transition is moved up by 0.92 eV, which makes the least direct gap 5.45 eV, as in HSE06. The band gap in HSE06 is 5.36 eV, and without phonons nothing is absorbed between the two.", "The transition across r²SCAN's least direct gap, at Γ, is forbidden or nearly so: its Kane energy 2|p|²/m is under 0.01 eV. The first transition at that point whose mean Kane energy is 1 eV or more lies 1.38 eV higher.", "Direct absorption that is under 1 per μm, but can still matter in a thick piece, begins at the least direct gap of 5.45 eV.", "Some polarisation reaches 1 per μm at 5.97 eV, and at 6.18 eV all of them do, a spread of 0.21 eV. By axis, it is first reached at 5.97 eV along a, 6.14 eV along b and 6.18 eV along c.", "Up to 12 eV, the mean ε₂, smoothed by 0.1 eV, has peaks of 3.7 at 7.2 eV and 3.6 at 8.9 eV.", "The remaining notes are on the crystal's structure and ground state.", "The crystal's relaxation moved far from the starting structure."]}, "run_times": {"this_property": ["HSE06 single point with band energies (16 atoms, 24 k-points, bands at 3 k-points): 20 s on 16 vCPUs (Intel Xeon).", "r²SCAN single point with independent-particle optics (16 atoms, 48 k-points, 24-point k-mesh for the optics, 138 bands, k·p interpolation between the k-points): 1.8 min on 4 vCPUs (Intel Xeon).", "r²SCAN single point with independent-particle optics (16 atoms, 48 k-points, 1 k-point for the optics, 51 empty bands): 53 s on 4 vCPUs (Intel Xeon).", "Together these used 16 vCPU-minutes."]}}